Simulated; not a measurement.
{"formula": "SrRuO3", "space_group": "Pm-3m", "property": "surface energy and work function", "of": {"face": "(2 2 1)", "terminations": ["SrO, with RuO2 at 0.66 Å beneath it as cut", "RuO2, with SrO at 0.66 Å beneath it as cut"]}, "method": {"name": "r²SCAN on a slab", "program": "dft", "known_error": "In our r²SCAN tests on four faces of Fe and Ni, work functions were 0.25 to 1.0 eV too low, and Fe's mean surface energy matched measurement; other magnets' are untested."}, "notes": ["Those differ slightly, which adds to the error of any difference between the runs, and can by itself fail a check.", "The slab was started in the crystal's magnetic order, and no other was tried at the face.", "The surface stress is rough: in our test on one face of a metal, it went from 0.8 to 1.9 N/m with the mesh and the thickness.", "The moments are sizes, for each element's outermost atoms, however deep those lie. Each is within a sphere whose radius is about 0.4 of its atom's shortest bond, so a change in that bond at the face changes the value by that alone.", "The cut breaks 25.8 Sr–O (2.78 Å) and 10.7 Ru–O (1.97 Å) bonds per nm², for the two new faces together.", "The slab's two sides differ, so its energy and stress are their means, and any pair of numbers is in the order of the terminations.", "The slab is bare and stoichiometric. A learned potential (PET-OMat) chose its cut and starting positions, from which r²SCAN relaxed it, with its middle held. A reconstruction may have been missed, and no other thickness was tried.", "The remaining notes are on the crystal's structure and ground state.", "A real form can lie above another if it is made at high pressure or temperature. DFT can also misrank two forms, as r²SCAN puts rutile above anatase, and hcp Co above bcc.", "Without a U, r²SCAN can turn an insulating oxide or halide with moments into a metal.", "r²SCAN can give a metal moments that are too large, or that the real one lacks, and can choose the wrong order."], "caution": "Some of these results are doubtful; see the notes after them.", "values": {"mean_surface_energy_J_per_m2": 1.51, "work_function_eV": [2.99, 4.81], "mean_tensile_surface_stress_averaged_over_directions_N_per_m": -0.8, "outer_atoms_move_out_from_slab_middle_A": [{"O": 0.06, "Sr": -0.12}, {"Ru": -0.48, "O": -0.17}], "moment_within_spheres_of_topmost_atoms_μB": [{"Ru": 0.87}, {"Ru": 0.59}], "their_moment_within_spheres_in_the_crystal_μB": [{"Ru": 1.17}, {"Ru": 1.17}]}, "measured": ["Measured on SrRuO3 (Pnma): work function 5.3 eV (approximate value).", "Measured on SrRuO3 (Pnma): work function 4.95 eV.", "Measured on SrRuO3 (Pnma): work function 5.3 eV."], "structure": {"cell": {"a": 3.938}, "sites": [["Sr", "1a", 0, 0, 0], ["Ru", "1b", 0.5, 0.5, 0.5], ["O", "3c", 0, 0.5, 0.5]], "relaxed_in": "r²SCAN", "starting_structure": "a calculated one from the Materials Project", "slab": {"atoms": 40, "thickness_A": 10.5, "surface_cell": {"a": 5.57, "b": 8.81, "gamma": 71.6}}}, "ground_state": {"method": "r²SCAN", "program": "dft", "energy_above_hull_meV_per_atom": 26, "magnetic_order": "ferromagnetic"}, "notes_on_the_results": {"notes": ["Another cut of this face, which the learned potential puts about as low or lower, wasn't calculated to the end or failed a check.", "The remaining notes are on the crystal's structure and ground state.", "The crystal lies 26 meV per atom above another structure of this formula, one from the Materials Project in space group Pnma.", "The ground state leaves out spin–orbit coupling, which is strong on Ru, and can change or remove the moments, and with them the order and any gap."]}, "run_times": {"this_property": ["The learned potential PET-OMat, first guess at the structure, which DFT may not use (5 atoms): 8 s on 4 vCPUs (AMD EPYC).", "The learned potential PET-OMat, screening and relaxations of candidate slabs, 3 runs (at most 96 atoms): from 63 s (1 face) to 4.1 min (7 faces) on 16 vCPUs (AMD EPYC), summing to 7.7 min.", "r²SCAN relaxation in a fixed cell, 3 runs (spin-polarised, cell with vacuum): from 25 s (15 atoms, 100 k-points, 7 steps) to 6.0 min (80 atoms, 21 k-points, 7 steps) on 16 vCPUs (AMD EPYC), summing to 9.4 min.", "r²SCAN single point, 8 runs (spin-polarised): from 19 s (15 atoms, 196 k-points, cell with vacuum) to 8.8 min (80 atoms, 40 k-points, cell with vacuum) on 16 vCPUs (AMD EPYC), summing to 25 min.", "r²SCAN single point, 3 runs (5 atoms, spin-polarised): from 27 s (3,332 k-points) to 1.7 min (5,000 k-points) on 4 vCPUs (AMD EPYC), summing to 3.4 min.", "r²SCAN relaxation in a fixed cell, 3 runs (spin-polarised, cell with vacuum): from 16 min (40 atoms, 49 k-points, 9 steps) to 27 min (30 atoms, 50 k-points, 6 steps) on 16 vCPUs (AMD EPYC), summing to 62 min.", "Together these used 28 vCPU-hours.", "These runs were for 6 cuts of its faces together."]}}